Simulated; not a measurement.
{"formula": "Mg3TeSe2", "space_group": "Cc", "property": "point defect", "of": {"defect": "Se vacancy", "site": ["Se", "4a", 0.3928, 0.2544, 0.6339]}, "method": {"name": "HSE06 supercell at one k-point, with the atoms held where r²SCAN+rVV10 left them after a search in PBEsol, and corrected for its size", "program": "VASP 6.6.1, with our DFT code for the band gap and the permittivities, and pydefect 0.10.1 for the correction", "known_error": "Seven anion vacancies' levels were 0.5 eV from measured ones on average."}, "notes": ["Charges from +2 to −2 were calculated, in a supercell of 48 atoms whose images lie 11.4 Å apart. There, at one mean-value k-point, away from Γ, VASP relaxed 14 defect structures with PBEsol, and then, with r²SCAN+rVV10, the best at each charge that the defect held. A relaxation stops, often at its first step in the second functional, once it is predicted to gain under 4 meV more in the first or 8 meV in the second, and that gain is counted. One that runs out of steps may have up to 50 meV left. The size correction (after Kumagai and Oba) uses a static permittivity of 6.9 to 7.0 by axis. Of two sites it is on the one that is lowest at a charge of +2, by 0.05 eV in PBEsol. Its other charges were started only there, and on another site its levels may differ.", "The remaining notes are on the crystal's structure and ground state.", "The gap in r²SCAN+rVV10 is typically 20 to 30% too narrow, by our tests.", "With spin–orbit coupling a gap in r²SCAN+rVV10 is usually too narrow, so it needn't be nearer the real one than the gap without."], "caution": "Some of these results are doubtful; see the notes after them.", "values": {"host_band_gap_eV": 3.24, "stable_charges": [2, 0, -1], "transition_levels": [{"charges": "+2/0", "above_valence_band_eV": 1.68, "below_conduction_band_eV": 1.57}, {"charges": "0/-1", "above_valence_band_eV": 3.12, "below_conduction_band_eV": 0.12}]}, "structure": {"cell": {"a": 7.461, "b": 12.939, "c": 7.452, "beta": 109.3}, "sites": [["Mg", "4a", 0, 0.0824, 0], ["Mg", "4a", 0.0262, 0.239, 0.5018], ["Mg", "4a", 0.031, 0.4057, 0.0222], ["Te", "4a", 0.3934, 0.086, 0.1308], ["Se", "4a", 0.3928, 0.2544, 0.6339], ["Se", "4a", 0.3947, 0.4175, 0.1332]], "relaxed_in": "r²SCAN+rVV10", "starting_structure": "a calculated one from the Alexandria database"}, "ground_state": {"method": "r²SCAN+rVV10", "program": "our DFT code", "energy_above_hull_meV_per_atom": 27, "magnetic_order": "none"}, "notes_on_the_results": {"notes": ["VASP then ran HSE06 on four of the defect's structures and on the perfect cell, with the atoms held. Those are the states that were stable in r²SCAN or might become so, and the hybrid hasn't tested any other charge. The valence-band top is the perfect cell's highest level, moved by r²SCAN's step from its k-point to the true top, and the gap of 3.2 eV is HSE06's by our DFT code. These values leave out spin–orbit coupling, which narrows the ground state's gap by 0.13 eV.", "As the Fermi level rises through the gap, the defect's charge goes from +2 to 0, then −1. (+2/0) lies 1.68 eV above the valence-band top and 1.57 eV below the conduction-band bottom. It takes more than one electron at once (negative U), and there the charge +1 lies 0.14 eV higher. (0/−1) lies 3.12 eV above the valence-band top and 0.12 eV below the conduction-band bottom.", "Counting from the valence-band top, the study from r²SCAN+rVV10's energies, in the same gap, has (+2/0) at 1.58 eV; (0/−1) at 3.08 eV.", "At a charge of +2, its 4 nearest Mg (at first 2.58 Å away) move by 0.6 to 0.8 Å outwards. At a charge of 0, its 4 nearest Mg (at first 2.58 Å away) move about 0.3 Å inwards. At a charge of −1, with one unpaired electron and 54% of the atoms' spin on four Mg, its 4 nearest Mg (at first 2.58 Å away) move about 0.4 Å inwards.", "HSE06 often makes so wide a gap too narrow, by a few tenths of an eV or, in the widest, by over 2 eV, so levels may lie further from one edge or both than is given, and one just inside the true gap may be missed."]}, "run_times": {"this_property": ["Our DFT code, r²SCAN single point, 2 runs (12 atoms): 14 s (3×3×3 k-mesh) and 37 s (5×5×5 k-mesh) on 4 vCPUs (AMD EPYC).", "Our DFT code, r²SCAN single point with band energies (12 atoms, 3×3×3 k-mesh, bands at 77 k-points): 17 s on 16 vCPUs (AMD EPYC).", "Our DFT code, r²SCAN single point with band energies, 2 runs (12 atoms): 19 s (3×3×3 k-mesh, bands at 10 k-points) and 27 s (4×4×4 k-mesh, bands at 4 k-points) on 4 vCPUs (AMD EPYC).", "Our DFT code, HSE06 single point with band energies (12 atoms, 3×3×3 k-mesh, bands at 2 k-points): 2.1 min on 16 vCPUs (AMD EPYC).", "Our DFT code, r²SCAN DFPT Γ-point phonons, permittivity and Born charges with their ground state (12 atoms, 3×3×3 k-mesh, further k-points of its own for the field's response): 74 s on 16 vCPUs (AMD EPYC).", "pydefect, finite-size charge corrections, 18 runs: 2 to 4 s each on 4 vCPUs, summing to 42 s.", "Its runs, timed or not, include those on the perfect crystal, and the semilocal search for the defect's structures."]}}